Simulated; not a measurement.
{"formula": "HgCd2Te2Se", "space_group": "Cmc2_1", "property": "point defect", "of": {"defect": "Cd vacancy"}, "method": {"name": "r²SCAN+rVV10 supercell at one k-point, searched from several starting structures in PBEsol, corrected for its size, and set against HSE06's band edges", "program": "VASP 6.6.1, with our DFT code for the band edges and the permittivity, and pydefect 0.10.1 for the correction"}, "notes": ["Charges from +4 to −2 were calculated, in a supercell of 48 atoms whose images lie 10.8 Å apart. There, at one mean-value k-point, away from Γ, VASP relaxed 36 defect structures with PBEsol, and then, with r²SCAN+rVV10, the best at each charge that the defect held. A relaxation stops, often at its first step in the second functional, once it is predicted to gain under 4 meV more in the first or 8 meV in the second, and that gain is counted. One that runs out of steps may have up to 50 meV left. The size correction (after Kumagai and Oba) uses a static permittivity of 12.6 to 13.7 by axis.", "The remaining notes are on the crystal's structure and ground state.", "Without spin–orbit coupling, a narrow gap in r²SCAN+rVV10 of a compound of Sb, Te, Hg or Tl can be too wide as well as too narrow.", "With spin–orbit coupling a gap in r²SCAN+rVV10 is usually too narrow, so it needn't be nearer the real one than the gap without."], "caution": "Some of these results are doubtful; see the notes after them.", "values": {"host_band_gap_eV": 1.01, "stable_charges": [2, 0, -2], "further_charges_may_be_stable": true, "transition_levels": [{"charges": "+2/0", "above_valence_band_eV": 0.1, "below_conduction_band_eV": 0.91}, {"charges": "0/-2", "above_valence_band_eV": 0.46, "below_conduction_band_eV": 0.55}], "formation_energy_with_fermi_level_at_valence_band_top_eV": {"+4": 1.84, "+3": 1.52, "+2": 1.24, "0": 1.44, "-1": 2.1, "-2": 2.36}, "formation_energy_with_fermi_level_in_mid_gap_eV": 1.35, "growth_for_these_energies": {"favours_the_defect": "most", "chemical_potentials_from_elements_at_0_K_eV": {"Cd": -1.03}, "in_equilibrium_with": ["the phases into which the crystal would decompose, in its place", "elemental Te", "solid CdTe from the Materials Project"]}, "opposite_growth": {"chemical_potentials_from_elements_at_0_K_eV": {"Cd": -0.71}, "in_equilibrium_with": ["the phases into which the crystal would decompose, in its place", "elemental Hg", "solid CdTe from the Materials Project", "solid HgTe from the Materials Project"], "adds_to_formation_energy_eV": 0.32}, "capture_of_a_carrier": {"charge_before": -1, "captures": "hole", "zero_phonon_line_eV": 0.66, "relaxation_energy_eV": 0.26, "mean_phonon_energy_meV": 2, "huang_rhys_factor": 108.3, "classical_barrier_to_nonradiative_capture_eV": 0.15, "emission_peak_if_radiative_eV": 0.39, "emission_width_at_300_K_eV": 0.27}}, "structure": {"cell": {"a": 13.528, "b": 7.801, "c": 7.404}, "sites": [["Hg", "4a", 0, 0.1631, 0], ["Cd", "8b", 0.158, 0.3232, 0.4751], ["Te", "8b", 0.1656, 0.3336, 0.8561], ["Se", "4a", 0, 0.1575, 0.361]], "relaxed_in": "r²SCAN+rVV10", "starting_structure": "a calculated one from the Alexandria database"}, "ground_state": {"method": "r²SCAN+rVV10", "program": "our DFT code", "energy_above_hull_meV_per_atom": 35, "magnetic_order": "none"}, "notes_on_the_results": {"notes": ["Aligned by the mean electrostatic potential, HSE06's valence-band top lies 0.22 eV below r²SCAN+rVV10's, and its conduction-band bottom 0.22 eV above r²SCAN+rVV10's, whose gap is 0.57 eV with the supercell's settings. These values leave out spin–orbit coupling, which narrows the ground state's gap by 0.19 eV. Unless it is said below, a deep level stays put while those edges move, so its depth changes by that edge's shift.", "The level (+2/0) takes more than one electron at once, and there the charge +1 lies at most 0.10 eV higher (which is what a free hole adds to the charge of 0), so the size of any negative U isn't known. The level (0/−2) takes more than one electron at once (negative U), and there the charge −1 lies 0.20 eV higher.", "At a charge of −2, its nearest Se (at first 2.64 Å away) moves about 0.3 Å inwards, and its 3 nearest Te (at first 2.82 Å away) move about 0.3 Å inwards. At a charge of 0, its nearest Se (at first 2.64 Å away) moves about 0.25 Å inwards, and its 3 nearest Te (at first 2.82 Å away) move by 0.3 to 0.7 Å inwards, and two Te have formed a bond of 2.82 Å. At a charge of +2, one Te atom nearby moves 2.0 Å towards the site, and then has 2 Te at 2.78 Å and 1 Hg at 3.21 Å.", "At a charge of +4 it or the atoms near it can rearrange, but the best such structure that was found misses being stable by 0.61 eV where it comes nearest: one Te atom nearby moves 2.7 Å, into the empty site, and then has 1 Se at 2.57 Å and 2 Te at 2.80 Å.", "These energies put the crystal 35 meV per atom above its competing phases of other formulas, so it is taken as level with them, which narrows the chemical potentials' range or fixes them.", "At a charge of −1 the defect can capture a hole from the valence-band top, which frees 0.66 eV. The atoms then move, by 18.6 amu^½ Å in mass-weighted distance, and give 0.26 eV to phonons, so the emission peaks at 0.39 eV. Of that relaxation, 0.04 eV is the correction for the cell's size, mostly for the ions' polarisation beyond it. The motion and its forces are only those within the cell. By the forces that set off that motion, the phonons' mean energy is 2 meV, and so the Huang–Rhys factor is 108. That makes the band 0.06 eV wide at half its height in the cold, and 0.27 eV at 300 K. The two states' parabolas cross 0.15 eV up, which is the classical barrier to capture without light. Any error in HSE06's gap passes into these energies. This capture is at the level (0/−1), 0.66 eV above the valence-band top and 0.35 eV below the conduction-band bottom. That isn't among the levels above, since the state at a charge of −1 misses being stable by 0.20 eV where it comes nearest. In that state, with one unpaired electron, its nearest Se (at first 2.64 Å away) moves about 0.25 Å inwards, and its 3 nearest Te (at first 2.82 Å away) move about 0.35 Å inwards. Stiff modes rule the phonons' mean energy, so the Huang–Rhys factor is a lower bound. In our tests in GaN, this method's emission peaks were 0.15 to 0.9 eV too low.", "At a charge of 0 or above, the vacancy's holes can bond the anions around it in many ways. So further starting structures brought those anions together, or moved one towards the empty site. The most promising new structures, if any, were also relaxed in r²SCAN+rVV10, and count where it finds them clearly lower. A still lower one isn't ruled out. That near the valence-band top, and at so high a charge, (+2/0) may not lie in the gap at all, given the error of the correction for the cell's size.", "At a charge of +3, where it isn't stable, the last carriers may be the band's own, which only so small a cell holds near the defect. The level (+2/0) lies inside r²SCAN's own valence band, and would leave the gap if it moved with that edge to HSE06's. Only the nearest neighbours are listed, so longer bonds may be left out."], "on_the_method": {"known_error": "This sort of defect wasn't checked systematically, but donors' levels deeper than 0.1 eV were 0.4 eV from measured ones on average, and anion vacancies' 0.6 eV; formation energies were 0.5 eV off for Schottky and Frenkel pairs, nearly all in halides, and a like calculation of neutral oxygen vacancies was 0.8 eV off."}}, "run_times": {"this_property": ["Our DFT code, r²SCAN single point, 2 runs (12 atoms): 14 s (3×3×3 k-mesh) and 35 s (5×5×5 k-mesh) on 4 vCPUs (AMD EPYC).", "Our DFT code, r²SCAN single point with band energies (12 atoms, 72 k-points, bands at 76 k-points): 23 s on 16 vCPUs (AMD EPYC).", "Our DFT code, r²SCAN single point with band energies (12 atoms, 72 k-points, bands at 4 k-points): 23 s on 4 vCPUs (AMD EPYC).", "Our DFT code, HSE06 single point (12 atoms, 36 k-points): 2.3 min on 16 vCPUs (AMD EPYC).", "Our DFT code, r²SCAN single point with band energies (12 atoms, 60 k-points, bands at 4 k-points): 24 s on 4 vCPUs (AMD EPYC).", "Our DFT code, r²SCAN DFPT Γ-point phonons, permittivity and Born charges with their ground state (12 atoms, 5×5×5 k-mesh, further k-points of its own for the field's response): 3.7 min on 16 vCPUs (AMD EPYC).", "pydefect, finite-size charge corrections, 31 runs: 2 to 3 s each on 4 vCPUs (AMD EPYC), summing to 72 s.", "Its runs, timed or not, include those on the perfect crystal, and any on an element, but not those behind its hull of competing phases."]}}